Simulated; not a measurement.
{"formula": "Ag2Al2SeS3", "space_group": "C2", "property": "doping limits", "method": {"name": "r²SCAN supercells of the charged native defects, at one k-point, corrected for their size, and set against HSE06's band edges", "program": "VASP 6.6.1, with our DFT code for the band edges and the permittivity, and pydefect 0.10.1 for the correction", "known_error": "Where two crystals' limits differed by 0.75 eV or more, the one with the lower value had reached the higher measured carrier density in 26 of 26 p-type pairs, mostly against three oxides, and 36 of 47 n-type ones, and in wide gaps the limits can be too hopeful by 0.7 eV or more."}, "notes": ["The limits are from vacancies of Ag, Al, Se and S; interstitial Ag, Al, Se and S; the antisites S on Ag, S on Al, Se on Ag, Se on Al, Ag on S, Ag on Se, Al on S, Al on Se, Al on Ag and Ag on Al. Net charges are in brackets, with any spin. With its electrons paired, each is taken at its usual charges, or, if it has none, at growing charges of both signs, up to one that is too great for it, and beyond 4 only as far as its ions' full charges lead. Unpaired electrons are tried where one of those states has a level for them. A listed state needn't be the defect's stable one anywhere in the gap, and at a high charge may include carriers that the host traps beside it. The supercell has 48 atoms, and its images lie 10.5 Å apart. There, at one mean-value k-point, away from Γ, VASP relaxed 114 defect structures with PBEsol, and then, with r²SCAN, each defect's best at each charge that it held. A relaxation stops, often at its first step in the second functional, once it is predicted to gain under 4 meV more in the first or 8 meV in the second, and that gain is counted. One that runs out of steps may have up to 50 meV left. The size correction (after Kumagai and Oba) uses a static permittivity of 7.7 to 8.0 by axis.", "A limit is the Fermi level at which the first of these native defects costs nothing, and says nothing of whether a dopant dissolves or is shallow.", "The remaining notes are on the crystal's structure and ground state.", "r²SCAN puts Cu's and Ag's filled d levels too high, so such a compound's gap is typically 0.6 to 1.1 eV too narrow, and can close."], "values": {"host_band_gap_eV": 2.91, "p_type_limit_above_valence_band_eV": 0.19, "n_type_limit_below_conduction_band_eV": 1.03, "growth_for_these_limits": "the best for each doping"}, "structure": {"cell": {"a": 11.923, "b": 5.751, "c": 5.847, "beta": 118.53}, "sites": [["Ag", "4c", 0.1339, 0, 0.871], ["Al", "4c", 0.127, 0.5177, 0.3822], ["Se", "2a", 0, 0.2957, 0], ["S", "2b", 0, 0.7198, 0.5], ["S", "4c", 0.2508, 0.267, 0.7026]], "relaxed_in": "r²SCAN", "starting_structure": "a calculated one from the Open Quantum Materials Database"}, "ground_state": {"method": "r²SCAN", "program": "our DFT code", "energy_above_hull_meV_per_atom": 3, "magnetic_order": "none"}, "notes_on_the_results": {"notes": ["Aligned by the mean electrostatic potential, HSE06's valence-band top lies 0.52 eV below r²SCAN's, and its conduction-band bottom 0.11 eV above r²SCAN's, whose gap is 2.29 eV with the supercell's settings. The chemical potentials are bounded by the crystal's competing phases, calculated in our DFT code with r²SCAN at 0 K. Any lower form of its own formula is ignored. These energies put the crystal 3 meV per atom above its competing phases of other formulas, which is within the functional's error, so it is taken as level with them, which narrows the chemical potentials' range or fixes them.", "p-type limit: 0.19 eV, counted from the valence-band top into the gap. With the Fermi level there, Al on Ag (2+) costs nothing. This is with chemical potentials, counted from the elements at 0 K, of −0.19 eV for Ag, −2.70 eV for Al, −0.04 eV for Se and −0.38 eV for S, in equilibrium with solid AgAlS₂ from the Materials Project, solid AgAlSe₂ from the Materials Project, solid AgSe₂ (structure by analogy) and solid Ag₉AlSe₆ from the Materials Project. The limit depends on how stable solid AgSe₂ really is, for which only a predicted structure was used.", "In that growth, with the Fermi level at the valence-band top, the formation energies, in the order in which the donors would pin it, are −0.38 eV for Al on Ag (2+), 0.10 eV for interstitial Ag (+), 0.90 eV for interstitial Al (3+), 0.87 eV for the S vacancy (2+), 1.00 eV for the Se vacancy (2+), 1.59 eV for Ag on S (3+), 1.74 eV for Ag on Se (3+), 1.22 eV for Se on Ag (2+, spin 1/2), 4.55 eV for Al on Se (5+), 4.81 eV for Al on S (5+), 3.91 eV for Al on Se (4+, spin 1/2), 2.18 eV for interstitial Al (2+, spin 1/2), 4.51 eV for Al on S (4+, spin 1/2), 3.65 eV for Al on S (3+), 1.23 eV for Se on Ag (+), 3.96 eV for Al on Se (3+), 2.79 eV for S on Al (2+, spin 1/2), 1.57 eV for Se on Al (+), 3.18 eV for Ag on S (2+, spin 1/2), 3.24 eV for Ag on Se (2+, spin 1/2), 1.71 eV for S on Ag (+), 1.75 eV for Al on Ag (+, spin 1/2), 1.96 eV for Ag on S (+), 2.12 eV for Ag on Se (+), 4.55 eV for Al on S (2+, spin 1/2), 5.09 eV for Al on Se (2+, spin 1/2), 2.60 eV for S on Al (+), 2.94 eV for the S vacancy (+, spin 1/2), 2.95 eV for the Se vacancy (+, spin 1/2), 5.23 eV for Al on S (+) and 5.48 eV for Al on Se (+). Where a defect costs more at a greater charge, by these energies it never takes that charge with the Fermi level in the gap. For a lower form of Al on S (5+) there is only a rough estimate from PBEsol, by which it would pin the Fermi level later. Al on Ag (2+) has 3 S at 2.33 Å and 1 Se at 2.42 Å, where Ag had 3 S at 2.57 Å and 1 Se at 2.68 Å.", "n-type limit: 1.03 eV, counted from the conduction-band bottom into the gap. With the Fermi level there, the Ag vacancy (−) costs nothing. This is with chemical potentials, counted from the elements at 0 K, of 0.00 eV for Ag, −2.11 eV for Al, −0.42 eV for Se and −0.77 eV for S, in equilibrium with elemental Ag, solid AgAlS₂ from the Materials Project, solid AgAlSe₂ from the Materials Project and solid Ag₉AlSe₆ from the Materials Project.", "In that growth, with the Fermi level at the conduction-band bottom, the formation energies, in the order in which the acceptors would pin it, are −1.03 eV for the Ag vacancy (−), −0.85 eV for Ag on Al (2−), −0.50 eV for the Al vacancy (3−), 0.40 eV for the Al vacancy (2−, spin 1/2), 0.40 eV for Ag on Al (−, spin 1/2), 1.18 eV for interstitial S (2−), 1.60 eV for interstitial Se (2−), 2.00 eV for the S vacancy (2−), 2.02 eV for the Se vacancy (2−), 3.28 eV for the Se vacancy (3−, spin 1/2), 3.30 eV for the S vacancy (3−, spin 1/2), 3.58 eV for Ag on Se (3−), 4.13 eV for Ag on S (3−), 3.23 eV for Ag on Se (2−, spin 1/2), 3.44 eV for Ag on S (2−, spin 1/2), 1.78 eV for interstitial S (−, spin 1/2), 5.72 eV for Al on Se (3−), 1.91 eV for the S vacancy (−, spin 1/2), 1.99 eV for the Se vacancy (−, spin 1/2), 6.04 eV for Al on S (3−), 2.10 eV for interstitial Se (−, spin 1/2), 4.96 eV for Al on Se (2−, spin 1/2), 5.33 eV for Al on S (2−, spin 1/2), 2.85 eV for Ag on Se (−), 3.07 eV for Ag on S (−), 5.09 eV for Al on Se (−) and 5.22 eV for Al on S (−). Where a defect costs more at a greater charge, by these energies it never takes that charge with the Fermi level in the gap. Around the Ag vacancy (−), its 3 nearest S (at first 2.57 Å away) move about 0.05 Å inwards, and its nearest Se (at first 2.68 Å away) moves about 0.15 Å inwards.", "HSE06 often falls short in a gap this wide. DD-RSH-CAM, a hybrid whose exact exchange follows the crystal's screening in r²SCAN, puts the band edges 3.6 eV apart, by our DFT code and without spin–orbit coupling. With its edges in place of HSE06's, the same defects would give a p-type limit of 0.61 eV and an n-type limit of 1.26 eV. In our tests on four oxides and nitrides, published n-type limits lay within about 0.2 eV of DD-RSH-CAM's, and three p-type ones between the two hybrids'.", "The Se vacancy (3+), S on Ag (3+), S on Ag (2+), S on Al (3+), Se on Ag (3+), Se on Al (3+), Se on Al (2+) and Ag on Se (4+) are left out, since each doesn't hold that charge here, and takes electrons from the valence band or from distant atoms. Whether a defect holds a charge was tested only in PBEsol or r²SCAN, so a state that is left out might be held with the Fermi level between r²SCAN's band edge and HSE06's. The p-type limit lies beyond r²SCAN's own band edge, so such a state could pin the Fermi level sooner. A hole or an electron in a wide orbital that is made of a band's own states is taken to move with that band's edge from r²SCAN to HSE06. The formation energies above include that change, which is 0.52 eV for S on Al (2+, spin 1/2)."]}, "run_times": {"this_property": ["Our DFT code, r²SCAN single point (8 atoms, 60 k-points): 9 s on 4 vCPUs (AMD EPYC).", "Our DFT code, HSE06 single point with band energies (8 atoms, 60 k-points, bands at 3 k-points): 57 s on 16 vCPUs (AMD EPYC).", "Our DFT code, r²SCAN single point with band energies (8 atoms, 5×5×5 k-mesh, bands at 4 k-points): 13 s on 4 vCPUs (AMD EPYC).", "Our DFT code, r²SCAN DFPT Γ-point phonons, permittivity and Born charges with their ground state (8 atoms, 96 k-points, further k-points of its own for the field's response): 37 s on 16 vCPUs (AMD EPYC).", "pydefect, finite-size charge corrections, 172 runs: 1 to 3 s each on 4 vCPUs, summing to 5.9 min.", "Our DFT code, r²SCAN DFPT permittivity and Born charges with their ground state (8 atoms, 96 k-points, further k-points of its own for the field's response): 19 s on 16 vCPUs (AMD EPYC).", "Our DFT code, RPA@r²SCAN dielectric matrix at one q-point with its ground state (8 atoms, 4 k-points, 735 empty bands, 150 eV screening cutoff): 15 s on 16 vCPUs (AMD EPYC).", "Our DFT code, DD-RSH-CAM single point (8 atoms, 60 k-points): 66 s on 16 vCPUs (AMD EPYC).", "Our DFT code, DD-RSH-CAM's screened stand-in single point with band energies (8 atoms, 60 k-points, bands at 3 k-points): 76 s on 16 vCPUs (AMD EPYC).", "Its runs, timed or not, include those on the perfect crystal, and any on an element, but not those behind its hull of competing phases."]}}